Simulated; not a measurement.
{"formula": "HfMo2O8", "space_group": "C2/c", "property": "band gap under pressure", "method": {"name": "r²SCAN, from cells of slightly less and more volume with the shape and atoms relaxed, at 0 K", "program": "dft", "known_error": "In our tests of r²SCAN on nine mostly stiff crystals without moments, the gap's dE/d ln V was on average 1.0 eV from the measured one and its dE/dP 7 meV per GPa, though a soft crystal's error per GPa can be many times that."}, "notes": ["The slopes leave out spin–orbit coupling, which can change them.", "The remaining notes are on the crystal's structure and ground state.", "In a wide-gap oxide of Ti, V, Nb, Ta, Mo or W, the gap in r²SCAN is typically 0 to 15% below the measured edge of absorption, by our tests."], "caution": "Some of these results are doubtful; see the notes after them.", "structure": {"cell": {"a": 11.455, "b": 7.881, "c": 7.444, "beta": 122.29}, "sites": [["Hf", "4e", 0, 0.0192, 0.25], ["Mo", "8f", 0.2179, 0.2781, 0.7577], ["O", "8f", 0.093, 0.1127, 0.5799], ["O", "8f", 0.1334, 0.4629, 0.6639], ["O", "8f", 0.1451, 0.2034, 0.2872], ["O", "8f", 0.1533, 0.1644, 0.9381]], "relaxed_in": "r²SCAN", "starting_structure": "a calculated one from the Materials Project"}, "values": {"gap_slope_with_pressure_meV_per_GPa": null, "gap_slope_with_log_volume_eV": null, "least_direct_gap_slope_with_log_volume_eV": -1.26, "hydrostatic_bulk_modulus_GPa": 98.3}, "ground_state": {"method": "r²SCAN", "program": "dft", "energy_above_hull_meV_per_atom": 0, "band_gap_eV": 3.32, "band_gap_with_spin_orbit_eV": 3.32, "magnetic_order": "none"}, "notes_on_the_results": {"notes": ["With 2% less and more volume (steps of 0.02 in ln V), and the shape and atoms relaxed, the pressure changes by +2.05 and −1.89 GPa, which is a bulk modulus of 98.3 GPa. Each 1% of volume changes a by −0.03%, b by 0.74% and c by 0.32%, and the angles too.", "The r²SCAN gap changes by +15 meV when squeezed and by −23 meV when stretched. Those make no single slope, as the top of the valence bands moves to another k-point when stretched. The squeezed side alone gives a dE/d ln V of −0.73 eV and the stretched side −1.17, and neither counts as a result.", "The least direct gap changes by +25 meV when squeezed and by −26 meV when stretched, so its dE/d ln V is −1.26 eV and its dE/dP is 12.9 meV per GPa."]}, "run_times": {"this_property": ["r²SCAN relaxation in a fixed cell, 7 runs (22 atoms, 144 k-points): from 51 s (3 steps) to 2.6 min (9 steps) on 16 vCPUs, summing to 12 min.", "r²SCAN single point with band energies, 3 runs (22 atoms, 36 k-points): from 13 s (bands at 56 k-points) to 13 s (bands at 49 k-points) on 16 vCPUs, summing to 39 s.", "Together these used 3.4 vCPU-hours."]}}